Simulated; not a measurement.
{"formula": "K3Sc2PuS6", "space_group": "C2/m", "property": "band gap", "method": {"name": "HSE06, without phonons or spin–orbit coupling", "program": "dft", "known_error": "We have no test on such magnets, and in our tests on four magnetic dioxides of actinides HSE06 missed the measured gap by 0.3 eV on average."}, "notes": ["Whether the gap is direct is judged in the zone of the magnetic cell, which is twice as large as the crystal's primitive cell and folds its bands.", "HSE06 with spin–orbit coupling isn't set up here for magnets.", "Spin–orbit coupling, which is left out, splits a partly filled f shell, and may change this gap markedly.", "The remaining notes are on the crystal's structure and ground state.", "A partly filled 5f shell has several states in r²SCAN, and a calculation can end in one that is up to 0.1 eV per atom above the lowest, with another gap and another ranking of the magnetic orders.", "r²SCAN puts the filled 5f levels of plutonium too high and the empty ones too low, so the real gap may be much wider than r²SCAN's.", "r²SCAN can choose the wrong magnetic order, or give one to a crystal that really has none."], "caution": "The crystal's structure or ground state is in some doubt; see the notes after the results.", "values": {"band_gap_eV": 2.47, "gap_type": "indirect", "least_direct_gap_eV": 2.52, "band_gap_with_spin_orbit_eV": null}, "structure": {"cell": {"a": 6.81, "b": 11.857, "c": 7.62, "beta": 107.47}, "sites": [["K", "2a", 0, 0, 0], ["K", "4g", 0, 0.3361, 0], ["Sc", "4h", 0, 0.1671, 0.5], ["Pu", "2d", 0, 0.5, 0.5], ["S", "4i", 0.2149, 0, 0.6958], ["S", "8j", 0.2405, 0.3243, 0.6964]], "relaxed_in": "r²SCAN", "starting_structure": "a calculated one from the Alexandria database"}, "ground_state": {"method": "r²SCAN", "program": "dft", "energy_above_hull_meV_per_atom": 12, "band_gap_eV": 1.01, "magnetic_order": "antiferromagnetic", "kind_of_order_is_decided_in_this_method": false}, "notes_on_the_results": {"notes": ["The remaining notes are on the crystal's structure and ground state.", "The ground state's moments on plutonium are the spins alone, without the orbital moments that spin–orbit coupling brings. The real moments on plutonium, and their order, may be quite different, or they may vanish.", "The magnetic order is undecided, since the lowest states are too close to rank with confidence.", "The gap depends on the order: in r²SCAN and on the same k-points, another state, with a net moment of 5.0 μB per formula unit, has a gap that is 0.06 eV narrower."]}, "run_times": {"this_property": ["HSE06 single point with band energies (24 atoms, 12 k-points, bands at 4 k-points, spin-polarised): 17 min on 16 vCPUs (Intel Xeon).", "HSE06 single point with band energies (24 atoms, 12 k-points, bands at 4 k-points, spin-polarised): 66 min on 32 vCPUs (Intel Xeon).", "PBEsol+U single point, 2 runs (24 atoms, 9 k-points, spin-polarised): 41 to 44 s each on 4 vCPUs (Intel Xeon).", "PBEsol+U search for the lowest filling of the orbitals (24 atoms, 9 k-points, spin-polarised, light settings): 10 min on 4 vCPUs (Intel Xeon).", "Together these used 41 vCPU-hours."]}}